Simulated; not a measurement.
{"formula": "Y2ScAlO6", "space_group": "P2_1/c", "property": "effective masses", "method": {"name": "r²SCAN without spin–orbit coupling or phonons, as the bare bands' conductivity masses, averaged over each edge's carriers at 300 K", "program": "The DFT code and BoltzTraP2 26.3.1", "known_error": "In our tests against HSE06 with spin–orbit coupling, r²SCAN's mean masses were 8% off for the electrons of 12 semiconductors and 13% off for the holes of nine, which were mostly too light."}, "notes": ["A carrier's mass is the harmonic mean over directions.", "The distance to the next band is the least at one k-point, among the states within 0.1 eV of the edge.", "Coordinates of k are in the reciprocal axes of the conventional cell.", "The remaining notes are on the crystal's structure and ground state.", "The gap in r²SCAN is typically 20 to 30% too narrow, by our tests."], "structure": {"cell": {"a": 5.293, "b": 5.548, "c": 9.266, "beta": 124.55}, "sites": [["Y", "4e", 0.2666, 0.062, 0.7498], ["Sc", "2a", 0, 0, 0], ["Al", "2d", 0.5, 0, 0.5], ["O", "4e", 0.1537, 0.039, 0.2617], ["O", "4e", 0.2624, 0.6884, 0.0544], ["O", "4e", 0.3736, 0.2083, 0.0584]], "relaxed_in": "r²SCAN", "starting_structure": "a calculated one from the Alexandria database"}, "values": {"electron_mass_mₑ": 1.5, "electron_masses_by_direction_mₑ": {"along b": 1.2, "at 8° from the normal to the bc plane": 1.2, "at 8° from c": 2.7}, "electron_density_of_states_mass_mₑ": 1.5, "effective_density_of_conduction_states_at_300_K_per_cm3": 4.5e+19, "conduction_bottom_at": "zone-boundary point k = (0.5, 0, 0)", "distance_to_the_next_conduction_band_eV": 0.26, "hole_mass_mₑ": 1.9, "hole_masses_by_direction_mₑ": {"at 11° from the normal to the ab plane": 0.92, "along b": 3.4, "at 11° from a": 4.4}, "hole_density_of_states_mass_mₑ": 2.3, "effective_density_of_valence_states_at_300_K_per_cm3": 8.6e+19, "valence_top_at": "Γ", "distance_to_the_next_valence_band_eV": 0.01}, "ground_state": {"method": "r²SCAN", "program": "dft", "energy_above_hull_meV_per_atom": 31, "magnetic_order": "none"}, "run_times": {"this_property": ["r²SCAN single point with band energies, 5 runs (20 atoms, 48 k-points): from 9 s (bands at 74 k-points) to 22 s (bands at 297 k-points) on 16 vCPUs (AMD EPYC), summing to 88 s.", "r²SCAN single point with band energies (20 atoms, 48 k-points, bands at 14 k-points): 11 s on 4 vCPUs (AMD EPYC).", "BoltzTraP2, band interpolation and Boltzmann transport (20 atoms, 9 bands, 601 irreducible k-points): 33 s on 4 vCPUs (AMD EPYC).", "Together these used 26 vCPU-minutes."]}}